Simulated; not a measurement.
{"property": "energy of a planar fault in a random alloy", "host": "AlAs", "host_structure": "zinc-blende", "alloy": "none", "fault": "intrinsic stacking fault on (1 1 1)", "series": ["The intrinsic stacking fault on (1 1 1) in zinc-blende Al(1−x)In(x)As", "The intrinsic stacking fault on (1 1 1) in zinc-blende AlAs with a guest on a twelfth of the sites of Al"], "definition": "The energy is the excess over the same cell before it slips, for each unit of area. This is a pure end of the alloys' series, in their cell and settings, which are less converged than those of a pure crystal's own record.", "method": "r²SCAN in our DFT code, with plane waves and PAW, in a leaning periodic cell of 144 atoms with no vacuum, and one fault in its 20 Å. Its volume and atoms were relaxed. After each slip the atoms and the cell's height relaxed again. The plane waves faded out smoothly about a cutoff of 390 eV, with Gaussian smearing of 0.02 eV, and energies are taken to zero width. It was relaxed on 2×2×1 k-points, and its energy is on 3×3×1. Our DFT code's search for lower electronic states ran on each final structure, and included magnetic ones. HSE06 and PBEsol repeated it as single points on r²SCAN's structures, at 300 and 300 eV. The structures were scaled by 0.999 for PBEsol, which brings the pure host to that functional's own volume. HSE06 took the coarser mesh, and its energies add r²SCAN's change from that to the finer one. As one of a random few per cent, r²SCAN's single points were repeated in VASP 6.6.1, at 520 eV and from our DFT code's moments, on the coarser mesh and with our DFT code's change to the finer one added. There is no spin–orbit coupling, and no vibration or temperature.", "known_errors": "The changes from the pure host missed their check against six measured alloys, of Cu, Ag, Ni and Ge. All fell, as measured, but five fell too far, and the median error was 91% (19 mJ/m²). In Cu that can take the energy below zero, where the measured ones stay positive. The one semiconductor was GeSi, whose measured change is within its own error. Real alloys needn't be random. Denser k-meshes moved three metallic alloys' energies by about 2 mJ/m² or less, which is up to a third of a small one. Six pure metals in this short cell were within 3 mJ/m² of their own records, which is 16% for Ag. Dilute cells from different seeds can be alike, and then understate the error.", "fault_energy_mJ_per_m2": {"r2SCAN": 26.0, "HSE06": 22.5, "PBEsol": 17.0, "r2SCAN in VASP": 24.9}, "agreement": "The methods agree on the sign. They span 9, or 40% of their mean size.", "at_the_fault_r2SCAN": {"on_the_coarser_mesh_mJ_per_m2": 26.0, "expansion_along_the_normal_ang": 0.022, "bonds_across_a_plane": {"Al–As": {"count": 36.0, "mean_ang": 2.461}}}, "before_the_slip_r2SCAN": {"a_ang": 5.679, "a_over_the_host's": 1.0, "bonds_in_the_cell": {"Al–As": {"count": 288.0, "mean_ang": 2.459}}, "mean_bader_charges_e": {"Al": 2.11, "As": -2.11}, "cell_ang": [[12.047, -6.955, 0.0], [0.0, 13.911, 0.0], [0.0, 0.0, 19.672]], "atoms_ang": ["Al 2.008 1.159 0.410", "Al 4.016 4.637 0.410", "Al 6.023 1.159 0.410", "Al 8.031 4.637 0.410", "Al 10.039 1.159 0.410", "Al 0.000 11.592 0.410", "Al 2.008 8.114 0.410", "Al 4.016 -2.318 0.410", "Al 6.023 8.114 0.410", "Al 8.031 -2.318 0.410", "Al 10.039 -5.796 0.410", "Al 0.000 4.637 0.410", "As 2.008 1.159 2.869", "As 4.016 4.637 2.869", "As 6.023 1.159 2.869", "As 8.031 4.637 2.869", "As 10.039 1.159 2.869", "As 0.000 11.592 2.869", "As 2.008 8.114 2.869", "As 4.016 -2.318 2.869", "As 6.023 8.114 2.869", "As 8.031 -2.318 2.869", "As 10.039 -5.796 2.869", "As 0.000 4.637 2.869", "Al 4.016 2.318 3.689", "Al 6.023 5.796 3.689", "Al 8.031 2.318 3.689", "Al 10.039 5.796 3.689", "Al 0.000 9.274 3.689", "Al 2.008 -1.159 3.689", "Al 4.016 9.274 3.689", "Al 6.023 -1.159 3.689", "Al 8.031 -4.637 3.689", "Al 10.039 -1.159 3.689", "Al 0.000 2.318 3.689", "Al 2.008 5.796 3.689", "As 4.016 2.318 6.148", "As 6.023 5.796 6.148", "As 8.031 2.318 6.148", "As 10.039 5.796 6.148", "As 0.000 9.274 6.148", "As 2.008 -1.159 6.148", "As 4.016 9.274 6.148", "As 6.023 -1.159 6.148", "As 8.031 -4.637 6.148", "As 10.039 -1.159 6.148", "As 0.000 2.318 6.148", "As 2.008 5.796 6.148", "Al 0.000 0.000 6.967", "Al 2.008 3.478 6.967", "Al 4.016 0.000 6.967", "Al 6.023 3.478 6.967", "Al 8.031 0.000 6.967", "Al 10.039 3.478 6.967", "Al 0.000 6.955 6.967", "Al 2.008 10.433 6.967", "Al 4.016 6.955 6.967", "Al 6.023 -3.478 6.967", "Al 8.031 6.955 6.967", "Al 10.039 -3.478 6.967", "As 0.000 0.000 9.426", "As 2.008 3.478 9.426", "As 4.016 0.000 9.426", "As 6.023 3.478 9.426", "As 8.031 0.000 9.426", "As 10.039 3.478 9.426", "As 0.000 6.955 9.426", "As 2.008 10.433 9.426", "As 4.016 6.955 9.426", "As 6.023 -3.478 9.426", "As 8.031 6.955 9.426", "As 10.039 -3.478 9.426", "Al 2.008 1.159 10.246", "Al 4.016 4.637 10.246", "Al 6.023 1.159 10.246", "Al 8.031 4.637 10.246", "Al 10.039 1.159 10.246", "Al 0.000 11.592 10.246", "Al 2.008 8.114 10.246", "Al 4.016 -2.318 10.246", "Al 6.023 8.114 10.246", "Al 8.031 -2.318 10.246", "Al 10.039 -5.796 10.246", "Al 0.000 4.637 10.246", "As 2.008 1.159 12.705", "As 4.016 4.637 12.705", "As 6.023 1.159 12.705", "As 8.031 4.637 12.705", "As 10.039 1.159 12.705", "As 0.000 11.592 12.705", "As 2.008 8.114 12.705", "As 4.016 -2.318 12.705", "As 6.023 8.114 12.705", "As 8.031 -2.318 12.705", "As 10.039 -5.796 12.705", "As 0.000 4.637 12.705", "Al 4.016 2.318 13.525", "Al 6.023 5.796 13.525", "Al 8.031 2.318 13.525", "Al 10.039 5.796 13.525", "Al 0.000 9.274 13.525", "Al 2.008 -1.159 13.525", "Al 4.016 9.274 13.525", "Al 6.023 -1.159 13.525", "Al 8.031 -4.637 13.525", "Al 10.039 -1.159 13.525", "Al 0.000 2.318 13.525", "Al 2.008 5.796 13.525", "As 4.016 2.318 15.984", "As 6.023 5.796 15.984", "As 8.031 2.318 15.984", "As 10.039 5.796 15.984", "As 0.000 9.274 15.984", "As 2.008 -1.159 15.984", "As 4.016 9.274 15.984", "As 6.023 -1.159 15.984", "As 8.031 -4.637 15.984", "As 10.039 -1.159 15.984", "As 0.000 2.318 15.984", "As 2.008 5.796 15.984", "Al 0.000 0.000 16.804", "Al 2.008 3.478 16.804", "Al 4.016 0.000 16.804", "Al 6.023 3.478 16.804", "Al 8.031 0.000 16.804", "Al 10.039 3.478 16.804", "Al 0.000 6.955 16.804", "Al 2.008 10.433 16.804", "Al 4.016 6.955 16.804", "Al 6.023 -3.478 16.804", "Al 8.031 6.955 16.804", "Al 10.039 -3.478 16.804", "As 0.000 0.000 19.263", "As 2.008 3.478 19.263", "As 4.016 0.000 19.263", "As 6.023 3.478 19.263", "As 8.031 0.000 19.263", "As 10.039 3.478 19.263", "As 0.000 6.955 19.263", "As 2.008 10.433 19.263", "As 4.016 6.955 19.263", "As 6.023 -3.478 19.263", "As 8.031 6.955 19.263", "As 10.039 -3.478 19.263"]}, "run_times": ["r²SCAN relaxation of the perfect crystal, in our DFT code (2 atoms): 7 s on 8 vCPUs (AMD EPYC).", "r²SCAN relaxation and single point of the perfect alloy, in our DFT code (144 atoms): 440 s on 16 vCPUs (Intel Xeon).", "r²SCAN relaxation and single point of the alloy, slipped on one plane, in our DFT code (144 atoms): 400 s on 16 vCPUs (AMD EPYC 9755).", "HSE06 single points on r²SCAN's structures, in our DFT code (144 atoms): 999 s on 32 vCPUs (AMD EPYC 9755).", "PBEsol search for the perfect crystal's volume, in our DFT code (2 atoms): 4 s on 8 vCPUs (AMD EPYC).", "PBEsol single points on r²SCAN's structures, in our DFT code, 2 runs (144 atoms): 77 to 164 s each on 16 vCPUs (AMD EPYC 9755, Intel Xeon)."]}